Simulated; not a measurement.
{"material": "amorphous SiO₂/largely crystalline HfO₂ with an oxide layer of 75% La and 25% Sn", "family": "dipole layers between amorphous silica and largely crystalline hafnia", "design": {"dopant": "Sn", "codopant": "La", "share": 75}, "added_cations_1e14_per_cm2": {"La": 5.44, "Sn": 1.81}, "method": "Learned potentials made this structure. NEP89 quenched the two films, and PET-MAD relaxed them, and then, with every mass set to 25 u, melted the middle of the stack at 5000 K, held it at 3200 K for 4.5 ps, cooled it to 1400 K in 9 ps and then to 100 K, and relaxed it. r²SCAN at 500 eV (PAW, Γ point, dipole correction) then relaxed it for up to 12 steps, towards 0.12 eV/Å. Atoms tagged 0 stayed where the potentials put them, and those tagged 2 moved as one body. The undoped stacks' and crystalline oxides' values were calculated beforehand in the DFT code, with the same PAW files. A threshold shift is the vacuum step of a blank, which is the same stack with a layer of HfO₂, less this stack's.", "check_against_measurements": "This method missed its check: for six elements, differences between mean shifts were 0.32 V off, where 0.25 was allowed and predicting no change gives 0.44. That supports a large change's direction, and not its size. The other quantities are unchecked. No measured shift was compared for Sn.", "limits": "There is no silicon channel, gate metal or fixed charge, and the layer was put at the interface by hand. The potentials have no explicit long-range electrostatics. PET-MAD's energies favour large dipoles more than r²SCAN's do, so it probably exaggerates differences between layers. The slab's free faces can set its gap. The melt's height is fixed by an assumed volume for each oxide, which the added thickness mostly repeats.", "note": "This is one small glass. Its step scatters from glass to glass by 0.6 to 1.2 V, depending on the layer, so only the mean of many is a prediction. A state's shares are as the DFT code divides it among the atoms, and another division would give other shares.", "zero_of_the_shifts": "The blank only adds HfO₂ to HfO₂, which should shift nothing, yet its vacuum step lies 0.26 ± 0.05 V from that of the stack with no layer, for an unknown cause. So the zero of these shifts is unsure by about that much, and those from the blank were mostly more negative than the measured ones.", "threshold_shift_of_all_cells_V": {"mean": -0.511, "standard_error": 0.065, "cells": 123, "mean_from_the_stack_with_no_layer": -0.237}, "r2SCAN": {"vacuum_step_hafnia_less_silica_eV": 0.243, "slab_gap_eV": 0.809, "highest_filled_state_shares": {"O": 0.95, "Si": 0.0, "Hf": 0.04, "La": 0.0, "Sn": 0.0}, "lowest_empty_state_shares": {"O": 0.56, "Si": 0.03, "Hf": 0.0, "La": 0.02, "Sn": 0.39}, "threshold_shift_V": -2.148, "largest_force_left_eV_per_angstrom": 0.626, "dopants": {"La": {"effective_coordination_number": 4.54, "oxygen_bond_angstrom": 2.36, "share_of_its_oxygens_on_Si": 0.3, "share_of_its_oxygens_on_Hf": 0.6}, "Sn": {"effective_coordination_number": 4.38, "oxygen_bond_angstrom": 1.988, "share_of_its_oxygens_on_Si": 0.33, "share_of_its_oxygens_on_Hf": 0.44}}, "Si_O_Si_bridges": 43, "oxygens_on_one_Si": 10, "O_O_bonds": 0}, "structure_from_the_learned_potentials": {"cell_angstrom": [10.5, 10.5, 30.0], "elements": "O O O O O Si O Si O O O O Si O Si O Si O Si O O O O Si O Si Si Si O Si O O O Si O Si Si O Si Si O O Si O O Si O Si O O O O O O O Si Si O O O O Si O O O O O O Si O O Si O Hf O O O O Hf Hf O O Hf O O Hf O O Hf O Hf O O O O O Hf O Hf O O O O O O O Hf O O O Hf Hf Hf O O Hf O Hf Hf O O O Hf Hf Hf O O O O O O Hf Hf Hf O O Hf O O O O O O Hf La Sn La La O O O O Sn O O La La O O O O O La O O", "tags": "000101110101011001100000000101101110000000101101110011000101111110111101122221211211221121212222121122221221211221121212221111222112111211111212111111111111111111111", "positions_angstrom": [[1.98, 3.914, 8.173], [7.871, 2.614, 8.29], [5.545, 5.747, 6.795], [5.681, 8.415, 10.697], [4.013, 0.08, 6.214], [2.977, 3.645, 14.391], [3.13, 5.838, 9.833], [1.864, 6.1, 10.864], [9.98, 6.447, 5.413], [6.279, 2.249, 12.345], [4.756, 4.007, 8.562], [5.908, 9.014, 14.028], [0.583, 4.335, 8.902], [5.812, 0.475, 10.523], [5.037, 7.894, 14.876], [0.914, 9.46, 9.152], [7.845, 2.907, 6.676], [4.454, 3.67, 13.683], [2.105, 10.453, 9.785], [8.814, 4.104, 6.154], [8.344, 1.584, 5.84], [6.611, 7.559, 8.472], [1.002, 4.284, 5.759], [5.262, 9.753, 6.831], [1.362, 9.98, 6.638], [8.335, 0.04, 6.362], [10.143, 5.045, 6.253], [8.007, 5.363, 11.715], [5.351, 8.254, 6.207], [6.464, 7.182, 10.032], [2.462, 5.65, 12.302], [2.798, 0.661, 8.466], [1.531, 7.578, 13.986], [6.976, 1.054, 11.495], [2.472, 5.176, 14.736], [9.176, 7.733, 6.051], [5.084, 4.227, 6.993], [10.095, 8.07, 7.348], [2.203, 3.553, 6.585], [0.196, 9.522, 7.703], [6.27, 3.27, 6.425], [4.989, 9.603, 8.418], [5.454, 3.644, 12.407], [9.394, 0.018, 7.618], [8.249, 1.627, 10.625], [4.417, 4.857, 9.889], [2.123, 1.965, 6.28], [2.641, 6.457, 13.708], [7.19, 0.672, 14.968], [5.676, 5.81, 10.102], [6.756, 10.362, 6.702], [8.835, 9.25, 5.434], [6.007, 6.863, 15.629], [3.998, 8.652, 15.829], [10.26, 2.956, 9.075], [2.582, 0.539, 6.867], [6.294, 7.138, 6.924], [3.389, 9.674, 10.454], [7.734, 7.048, 6.243], [1.13, 7.49, 11.031], [7.8, 6.8, 10.877], [7.296, 9.861, 14.051], [8.534, 8.885, 14.476], [4.145, 7.053, 13.758], [1.515, 0.94, 10.875], [10.331, 5.324, 7.856], [4.491, 3.81, 11.116], [0.783, 4.986, 10.343], [8.705, 2.871, 9.669], [8.859, 10.099, 20.804], [3.7, 4.014, 6.176], [4.948, 9.696, 10.022], [0.708, 10.279, 13.548], [1.869, 7.346, 23.06], [5.366, 0.663, 24.587], [0.118, 0.976, 22.761], [5.365, 3.47, 24.525], [5.331, 4.886, 20.698], [8.87, 2.096, 23.054], [5.42, 0.984, 19.259], [0.046, 10.341, 18.958], [1.866, 0.663, 24.582], [3.61, 3.772, 20.434], [1.858, 10.109, 20.662], [5.37, 8.723, 24.533], [5.37, 7.347, 23.064], [3.827, 7.625, 18.923], [6.232, 3.782, 16.138], [3.62, 10.012, 24.159], [1.835, 7.636, 20.844], [0.12, 10.014, 24.157], [1.596, 1.059, 17.095], [3.618, 0.977, 22.767], [8.869, 5.911, 24.584], [5.364, 5.909, 24.587], [7.123, 8.755, 22.582], [1.859, 0.984, 19.136], [0.118, 6.229, 22.765], [8.868, 1.06, 19.334], [5.412, 7.544, 20.963], [1.867, 5.91, 24.58], [3.618, 6.23, 22.764], [1.865, 3.47, 24.52], [7.118, 6.231, 22.772], [3.667, 2.464, 18.864], [3.612, 3.5, 22.57], [0.116, 4.759, 24.149], [3.648, 10.423, 18.928], [0.118, 8.75, 22.579], [7.101, 7.638, 18.928], [0.208, 3.859, 20.358], [3.614, 4.76, 24.151], [5.367, 2.096, 23.058], [8.923, 4.862, 20.58], [6.627, 4.803, 12.51], [7.12, 10.013, 24.163], [5.39, 2.313, 20.875], [1.867, 2.095, 23.051], [7.154, 8.948, 20.485], [1.872, 8.721, 24.528], [8.867, 3.472, 24.523], [0.113, 3.501, 22.566], [4.592, 3.385, 17.187], [5.455, 6.383, 19.27], [0.1, 8.935, 20.499], [8.953, 1.104, 17.208], [7.116, 3.504, 22.572], [7.119, 0.981, 22.773], [8.87, 8.722, 24.536], [7.055, 5.106, 18.837], [8.385, 4.219, 10.562], [7.117, 4.761, 24.156], [7.158, 3.765, 20.432], [3.594, 8.956, 20.44], [8.816, 7.544, 20.932], [8.873, 0.664, 24.584], [8.804, 6.263, 18.998], [1.931, 2.366, 20.869], [7.21, 2.426, 18.941], [1.976, 4.893, 20.256], [0.15, 2.392, 18.983], [3.627, 8.754, 22.577], [7.166, 10.375, 18.948], [8.87, 7.349, 23.065], [0.289, 2.879, 16.674], [7.366, 2.058, 16.379], [1.808, 6.614, 18.357], [2.203, 9.867, 15.444], [8.86, 2.364, 20.938], [3.127, 3.143, 15.947], [7.567, 10.405, 12.485], [0.957, 8.476, 16.646], [0.501, 1.565, 12.548], [5.521, 1.53, 17.223], [4.129, 4.982, 18.366], [9.36, 8.933, 16.869], [7.746, 5.525, 15.216], [10.482, 4.968, 18.527], [1.9, 2.622, 13.794], [10.306, 7.717, 18.91], [8.819, 6.608, 16.945], [8.973, 5.806, 12.915], [10.282, 8.265, 12.703], [5.38, 10.035, 20.726], [8.809, 3.346, 15.705]]}, "structure_after_r2SCAN": {"cell_angstrom": [10.5, 10.5, 30.0], "elements": "O O O O O Si O Si O O O O Si O Si O Si O Si O O O O Si O Si Si Si O Si O O O Si O Si Si O Si Si O O Si O O Si O Si O O O O O O O Si Si O O O O Si O O O O O O Si O O Si O Hf O O O O Hf Hf O O Hf O O Hf O O Hf O Hf O O O O O Hf O Hf O O O O O O O Hf O O O Hf Hf Hf O O Hf O Hf Hf O O O Hf Hf Hf O O O O O O Hf Hf Hf O O Hf O O O O O O Hf La Sn La La O O O O Sn O O La La O O O O O La O O", "tags": "000101110101011001100000000101101110000000101101110011000101111110111101122221211211221121212222121122221221211221121212221111222112111211111212111111111111111111111", "positions_angstrom": [[1.98, 3.914, 8.173], [7.871, 2.614, 8.29], [5.545, 5.747, 6.795], [5.629, 8.34, 10.684], [4.013, 0.08, 6.214], [3.107, 3.541, 14.299], [3.216, 5.812, 9.856], [1.95, 6.066, 10.867], [9.98, 6.447, 5.413], [6.386, 2.133, 12.307], [4.756, 4.007, 8.562], [6.299, 8.53, 13.747], [0.583, 4.335, 8.902], [5.935, 0.401, 10.491], [5.389, 7.604, 14.765], [0.914, 9.46, 9.152], [7.845, 2.907, 6.676], [4.588, 3.517, 13.65], [2.14, 10.401, 9.727], [8.814, 4.104, 6.154], [8.344, 1.584, 5.84], [6.611, 7.559, 8.472], [1.002, 4.284, 5.759], [5.262, 9.753, 6.831], [1.362, 9.98, 6.638], [8.335, 0.04, 6.362], [10.143, 5.045, 6.253], [8.026, 5.288, 11.666], [5.351, 8.254, 6.207], [6.485, 7.147, 10.031], [2.531, 5.602, 12.31], [2.798, 0.661, 8.466], [1.353, 7.286, 14.05], [7.117, 0.947, 11.47], [2.643, 5.022, 14.754], [9.176, 7.733, 6.051], [5.084, 4.227, 6.993], [10.095, 8.07, 7.348], [2.203, 3.553, 6.585], [0.196, 9.522, 7.703], [6.27, 3.27, 6.425], [4.989, 9.603, 8.418], [5.561, 3.52, 12.358], [9.394, 0.018, 7.618], [8.372, 1.579, 10.618], [4.481, 4.813, 9.911], [2.123, 1.965, 6.28], [2.625, 6.347, 13.758], [7.085, 0.379, 14.814], [5.762, 5.738, 10.111], [6.756, 10.362, 6.702], [8.835, 9.25, 5.434], [6.158, 6.281, 15.219], [4.834, 8.512, 15.958], [10.26, 2.956, 9.075], [2.582, 0.539, 6.867], [6.294, 7.138, 6.924], [3.429, 9.772, 10.506], [7.734, 7.048, 6.243], [1.242, 7.467, 11.011], [7.828, 6.778, 10.9], [7.489, 9.628, 13.931], [8.858, 8.838, 14.349], [4.012, 7.179, 13.867], [1.475, 1.002, 10.732], [10.331, 5.324, 7.856], [4.557, 3.713, 11.098], [0.844, 4.973, 10.342], [8.723, 2.838, 9.646], [8.997, 9.26, 20.648], [3.7, 4.014, 6.176], [4.999, 9.673, 10.02], [1.203, 10.08, 13.664], [1.998, 6.487, 22.921], [5.495, -0.196, 24.449], [0.247, 0.117, 22.622], [5.494, 2.611, 24.387], [5.457, 4.048, 20.524], [8.998, 1.236, 22.916], [5.483, 0.141, 19.113], [0.184, 9.513, 18.791], [1.995, -0.196, 24.444], [3.73, 2.946, 20.36], [1.976, 9.293, 20.555], [5.499, 7.864, 24.395], [5.498, 6.488, 22.925], [4.01, 6.841, 18.773], [6.222, 3.112, 16.162], [3.748, 9.152, 24.02], [1.977, 6.801, 20.677], [0.249, 9.154, 24.018], [1.782, 0.421, 17.012], [3.747, 0.118, 22.629], [8.998, 5.051, 24.446], [5.493, 5.05, 24.448], [7.251, 7.896, 22.444], [1.975, 0.209, 19.092], [0.247, 5.37, 22.627], [8.986, 0.225, 19.21], [5.542, 6.709, 20.828], [1.996, 5.05, 24.442], [3.747, 5.371, 22.626], [1.994, 2.611, 24.381], [7.247, 5.372, 22.633], [3.698, 1.69, 18.746], [3.741, 2.64, 22.431], [0.245, 3.9, 24.011], [3.72, 9.604, 18.757], [0.247, 7.891, 22.44], [7.223, 6.844, 18.805], [0.308, 3.042, 20.295], [3.743, 3.901, 24.013], [5.496, 1.236, 22.92], [9.042, 4.056, 20.468], [6.688, 4.701, 12.461], [7.248, 9.154, 24.025], [5.544, 1.483, 20.678], [1.996, 1.236, 22.913], [7.258, 8.142, 20.361], [2.0, 7.862, 24.39], [8.996, 2.612, 24.385], [0.242, 2.642, 22.428], [4.521, 2.604, 17.037], [5.594, 5.578, 19.141], [0.243, 8.113, 20.379], [9.063, 0.312, 17.064], [7.245, 2.645, 22.434], [7.247, 0.121, 22.635], [8.999, 7.863, 24.398], [7.218, 4.327, 18.689], [8.381, 4.196, 10.488], [7.245, 3.901, 24.018], [7.29, 2.948, 20.281], [3.71, 8.123, 20.316], [8.946, 6.705, 20.775], [9.002, -0.195, 24.446], [8.932, 5.499, 18.928], [2.059, 1.529, 20.763], [7.434, 1.684, 18.675], [2.088, 4.045, 20.18], [0.248, 1.549, 18.947], [3.756, 7.894, 22.439], [7.25, 9.614, 18.853], [8.998, 6.49, 22.926], [0.304, 2.226, 16.747], [7.43, 1.418, 16.475], [2.0, 5.756, 18.335], [2.771, 9.187, 15.823], [8.927, 1.532, 20.791], [3.05, 2.653, 15.652], [7.743, 10.265, 12.382], [1.568, 7.633, 16.792], [1.505, 1.117, 12.663], [5.522, 0.808, 17.123], [4.216, 4.213, 18.183], [9.854, 8.191, 16.806], [7.815, 4.818, 15.288], [10.581, 4.123, 18.397], [1.996, 2.869, 13.267], [10.456, 6.908, 18.778], [8.996, 5.988, 16.801], [9.086, 5.617, 12.814], [10.149, 7.816, 12.647], [5.459, 9.209, 20.581], [8.866, 2.69, 15.708]]}, "run_times": ["melt and quench of 2 cells with the learned potential PET-MAD, 64 runs (165 atoms): 2,073 to 5,273 s each on 4 vCPUs (AMD EPYC, Intel Xeon).", "r²SCAN relaxation, 128 runs (165 atoms): 131 to 2,076 s each on 16 vCPUs (AMD EPYC, Intel Xeon).", "HSE06 single point, 4 runs (165 atoms): 405 to 463 s each on 16 vCPUs (AMD EPYC)."]}